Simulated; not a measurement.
{"formula": "LaNb2Ru2", "space_group": "I4/mmm", "property": "orbital make-up of the electronic states", "method": {"name": "r²SCAN, with Löwdin's projections of the states", "program": "our DFT code", "known_error": "In our tests on 61 crystals, our DFT code and VASP agreed within 0.05 eV on a centre and 1 point on a share nine times in ten, but another choice of orbitals often changes a share by 10 to 60% of itself, and typically moves a centre by 0.1 eV, or by 0.3 for an early metal's d and 0.7 for a metal's p."}, "notes": ["Our DFT code projects the states on free atoms' orbitals, made orthogonal by Löwdin's method, and our own script averages over energy, so counts and shares are approximate.", "A shell's centre is the mean energy of the middle 80% of its filled states, over all its element's atoms, and its marks are the means around their 10% and 90% points. Its count includes its share of the bonds, so a formally empty shell has one too.", "Energies are from the Fermi level, and states are counted down to −12 eV, or −17 for La 5d and Nb 4d. A shell may have gaps between its marks, so its centre is a mean and needn't be a level. Weight in a distant band can pull a mark far out, and the centre too.", "Densities of states are of both spins, and are converged to about 5%, except beside narrow peaks and in dips. Those at the Fermi level are averaged over about 0.1 eV, so beside a steep edge they take in its tail.", "The rest of the states lies in shells that aren't named, such as most elements' outer s, or in no orbital, as between the atoms. Most metals' empty p shells aren't projected on, so their neighbours' counts and shares take in part of that weight.", "The d shell of La is wide enough to take in part of the neighbours' states, so its weight in the filled states and at the Fermi level can be too high.", "The f shell of La is empty in the free atom, so its count is mixed in from other states, and its weight in the filled states and at the Fermi level depends much on the projection."], "values": {"filled_shells": {"La 5d": {"electrons_per_atom": 2.1, "centre_eV": -2.0, "lower_mark_eV": -3.7, "upper_mark_eV": -0.3}, "La 4f": {"electrons_per_atom": 0.2, "centre_eV": -1.68, "lower_mark_eV": -3.3, "upper_mark_eV": -0.2}, "Nb 4d": {"electrons_per_atom": 4.1, "centre_eV": -2.31, "lower_mark_eV": -3.8, "upper_mark_eV": -0.4}, "Ru 4d": {"electrons_per_atom": 7.3, "centre_eV": -2.58, "lower_mark_eV": -3.7, "upper_mark_eV": -1.1}}, "states_at_the_fermi_level_per_eV_per_atom": 0.77, "mean_states_per_eV_per_atom_in_ranges_from_the_fermi_level": {"−1.5 to 0 eV": 0.86, "−0.3 to 0 eV": 0.97, "0 to 0.3 eV": 0.59, "0 to 1.5 eV": 0.86}, "shares_at_the_fermi_level_percent": {"Nb 4d": 45, "Ru 4d": 23, "La 5d": 17, "La 4f": 2, "the rest": 13}, "states_at_the_fermi_level_per_eV_per_atom_of_its_element": {"La 5d": 0.65, "La 4f": 0.069, "Nb 4d": 0.86, "Ru 4d": 0.45}}, "structure": {"cell": {"a": 4.423, "c": 10.657}, "sites": [["La", "2a", 0, 0, 0], ["Nb", "4d", 0, 0.5, 0.25], ["Ru", "4e", 0, 0, 0.3746]], "relaxed_in": "r²SCAN", "starting_structure": "a calculated one from the Open Quantum Materials Database"}, "ground_state": {"method": "r²SCAN", "program": "our DFT code", "energy_above_hull_meV_per_atom": 59, "magnetic_order": "none"}, "notes_on_the_results": {"notes": ["Within 1.5 eV of the Fermi level the density of states, per eV and atom and averaged over about 0.1 eV, is highest (1.46) at +1.35 eV. Within 1.5 eV of the Fermi level it is lowest (0.50) at +0.25 eV."]}, "run_times": {"this_property": ["Our DFT code, r²SCAN single point with density of states (5 atoms, 9×9×9 k-mesh, 16×16×16 k-mesh for the density of states): 32 s on 4 vCPUs (AMD EPYC)."]}}